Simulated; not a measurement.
{"material": "K on Ga₂AsP(001)", "family": "semiconductors under one contact", "design": {"semiconductor": "Ga2AsP", "face": "(001)", "contact": "K"}, "name": "K on Ga₂AsP(001)", "semiconductor": "Ga2AsP", "semiconductor_face": "(001)", "contact": "K", "contact_structure": "bcc", "contact_space_group": "Im-3m", "spin": "none, so any magnetic order is left out", "terminating_element": null, "segregated_element": null, "method": "Periodic cells of alternating semiconductor and contact, each with two interfaces and its own orientation of the contact, which takes the strain. The learned potential PET-MAD chose each cell's endings and arrangement. Our DFT code then relaxed all but the semiconductor's middle in r²SCAN (PAW, 480 eV). A barrier joins r²SCAN's Fermi level to the bulk's HSE06 band edges through the electrostatic potential in that middle, with spin–orbit coupling in the valence edge. It and the interface energy are means of the cell's two interfaces. The interface energy is against the bulk semiconductor and the strained contact, whose strain energy is the learned potential's, at the chemical potentials given, which are in the middle of any range that is left free, and against the pure element for any added atoms. That with no reservoir has each cell at the potentials that favour it least, of those that the two crystals allow with the difference between the two mixed elements held as given. A relaxation has settled once its forces are under 0.12 eV/Å and the next step promises under 0.03 eV, or once they are under 0.35 eV/Å and two steps have gained under 0.03 eV.", "check_against_measurements": {"summary": "The calculated electron barriers were compared with 84 published values, for cleanly laid metals and a few silicides on 16 semiconductors, and their difference between two semiconductors under one contact was 0.42 eV off (root mean square), or 0.38 eV without two partly finished cases. Diamond, SiC, GaN and ZnO were then set aside, as their barriers had been 0.6 to 1.2 eV off in separate checks of changing the contact, and on the other eleven it was 0.30 eV off, against 0.58 eV for predicting none, with barriers that were 0.16 eV too low on average, and nearly 0.4 eV on ZnS, ZnTe and CdTe. The difference between two contacts on one III–V crystal was worse than predicting none, and so was that between two nitrides or other such compounds on Si or Ge. On Ge, counting a later comparison, six of the seven contacts that were calculated under 0.35 eV measure 0.49 to 0.60. The ordered alloys, InAs, GaSb, AlSb, AlP, BP, BAs, BeTe, CdSe, the polar faces of CdS, compound contacts on any of these but Si and Ge, hole barriers, interface energies and the effect of changing the face are unchecked.", "properties": {"electron barrier": {"bar": "missed, with an error in a change of 0.42 eV, against a bar of 0.40 and 1.50 for predicting no change, once two partly finished cases are counted", "least_change_taken_as_resolved": "0.45 eV"}}, "failed": {"a barrier's change between two contacts on one III–V crystal": "an error in a change of 0.22 eV, against a bar of 0.40 and 0.17 for predicting no change", "a barrier's change between two nitrides or other such compounds on Si or Ge": "an error in a change of 0.36 eV, against a bar of 0.40 and 0.26 for predicting no change"}}, "notes": ["arsenic's chemical potential is against its layers as r²SCAN relaxed them, which lie much further apart than in grey arsenic", "every interface is clean and at 0 K; the search lets the outer 3 to 4 Å of each crystal mix, which for a reactive metal can take up most or all of the contact, as that may be only 11 Å thick", "the search is short and can miss the lowest arrangement, and the barriers have no image lowering or band bending", "the k-mesh is shifted to leave out the zone's centre, so states at a band's very edge aren't sampled; a negative barrier means that the Fermi level lies in the band, and its size is rough", "VASP supplied the band edges' small steps from the k-mesh to the true extrema, and the spin–orbit shift", "the two mixed elements' chemical potentials differ as the energies of formation of GaAs and GaP do, or as nearly as the contact allows", "Ga₂AsP is an ordered crystal, which stands for the alloy with equal parts"], "caution": "Some of these results are doubtful; see the notes after them.", "electron_barrier_eV": null, "hole_barrier_eV": null, "hse06_band_gap_eV": 1.81, "interface_energy_J_per_m2": null, "interface_energy_with_no_reservoir_J_per_m2": null, "values_are": "means over the cells", "cells_without_a_result": 0, "barrier_standard_error_eV": null, "barrier_standard_error_is": "from these cells' scatter", "chemical_potentials_against_the_elements_eV": {"Ga": -0.44, "As": -0.44, "P": -0.59, "K": 0.0}, "cells": [{"contact_face": "(110)", "contact_strains_percent": [4.1, -1.9], "area_angstrom2": 61.8, "formula": "As21Ga33K14P16", "electron_barrier_eV": 0.67, "hole_barrier_eV": 1.14, "interface_energy_J_per_m2": -0.22, "rough_electron_barriers_at_the_semiconductors_upper_and_lower_faces_from_the_field_in_its_middle_eV": [0.59, 0.74], "depth_of_the_deepest_atom_whose_bonding_differs_from_the_bulks_angstrom": 5.5, "k_mesh": [4, 4, 1], "largest_force_eV_per_angstrom": 0.053, "relaxation_settled": true, "thickest_mixed_layer_angstrom": 2.7, "contact_atoms": 14, "contact_atoms_over_3.6_angstrom_from_the_semiconductors": 3, "structure_from_the_learned_potential": {"lattice_angstrom": [[-7.861, 0.0, 0.0], [-3.93, -7.861, 0.0], [-0.942, -0.202, 38.57]], "species": ["K", "K", "K", "K", "As", "As", "As", "As", "Ga", "Ga", "Ga", "Ga", "Ga", "P", "P", "P", "P", "Ga", "Ga", "Ga", "Ga", "As", "As", "As", "As", "Ga", "Ga", "Ga", "Ga", "P", "P", "P", "P", "Ga", "Ga", "Ga", "Ga", "As", "As", "As", "As", "Ga", "Ga", "Ga", "Ga", "P", "P", "P", "P", "Ga", "Ga", "Ga", "Ga", "As", "As", "As", "As", "Ga", "Ga", "Ga", "Ga", "P", "P", "P", "P", "Ga", "Ga", "Ga", "Ga", "As", "As", "As", "As", "K", "K", "K", "K", "As", "K", "K", "K", "K", "K", "K"], "cartesian_positions_angstrom": [[-9.812, -3.922, -11.697], [-5.903, -3.92, -11.694], [-5.941, -0.005, -11.502], [-1.915, -0.008, -11.518], [-3.929, -5.752, -9.963], [-7.86, -2.1, -9.948], [-7.858, -5.66, -9.768], [-3.929, -2.204, -9.765], [-7.852, -7.862, -8.859], [-5.748, -5.755, -8.384], [-9.969, -5.755, -8.386], [-1.821, -2.108, -8.376], [-6.037, -2.105, -8.376], [-1.966, -3.934, -6.901], [-5.895, -3.934, -6.901], [-5.868, 0.002, -7.074], [-5.923, -7.862, -7.071], [-7.861, -3.931, -5.61], [-3.93, -3.931, -5.61], [-7.861, -7.862, -5.61], [0.0, 0.0, -5.61], [-7.861, -1.965, -4.171], [-3.93, -1.965, -4.171], [-7.861, -5.896, -4.171], [-3.93, -5.896, -4.171], [-1.965, -1.965, -2.731], [-5.896, -1.965, -2.731], [-9.826, -5.896, -2.731], [-5.896, -5.896, -2.731], [-1.965, -3.931, -1.39], [-5.896, -3.931, -1.39], [-5.896, 0.0, -1.39], [-5.896, -7.862, -1.39], [-7.861, -3.931, -0.048], [-3.93, -3.931, -0.048], [-7.861, -7.862, -0.048], [0.0, 0.0, -0.048], [-7.861, -1.965, 1.39], [-3.93, -1.965, 1.39], [-7.861, -5.896, 1.39], [-3.93, -5.896, 1.39], [-1.965, -1.965, 2.83], [-5.896, -1.965, 2.83], [-9.826, -5.896, 2.83], [-5.896, -5.896, 2.83], [-1.965, -3.931, 4.172], [-5.896, -3.931, 4.172], [-5.896, 0.0, 4.172], [-5.896, -7.862, 4.172], [-7.861, -3.931, 5.513], [-3.93, -3.931, 5.513], [-7.861, -7.862, 5.513], [0.0, 0.0, 5.513], [-7.842, -1.968, 6.95], [-3.951, -1.962, 6.953], [-7.883, -5.898, 6.963], [-3.91, -5.897, 6.958], [-1.965, -2.052, 8.336], [-5.894, -5.81, 8.345], [-5.899, -1.888, 8.417], [-9.831, -5.963, 8.435], [-1.946, -0.009, 9.531], [-5.903, -3.815, 9.742], [-9.849, -4.025, 9.756], [-5.909, -0.004, 9.943], [-3.72, -0.008, 11.03], [-7.871, -3.913, 11.076], [-0.22, 0.002, 11.103], [-3.957, -3.925, 11.112], [-7.214, -5.887, 12.478], [-4.678, -5.872, 12.576], [-3.259, -1.97, 12.567], [-8.561, -1.982, 12.6], [-5.78, 0.012, 13.899], [-10.011, -4.455, 14.378], [-6.45, -3.953, 14.963], [-6.141, -7.811, 15.076], [-8.411, -6.058, 16.737], [-9.658, -3.796, 18.675], [-6.096, -6.021, 18.97], [-5.786, -0.482, 18.536], [-8.803, -6.148, 22.817], [-0.888, -0.966, 22.618], [-4.822, -3.304, 22.622]]}, "structure_relaxed_in_r2scan": {"lattice_angstrom": [[-7.861, 0.0, 0.0], [-3.93, -7.861, 0.0], [-0.946, -0.203, 38.62]], "species": ["K", "K", "K", "K", "As", "As", "As", "As", "Ga", "Ga", "Ga", "Ga", "Ga", "P", "P", "P", "P", "Ga", "Ga", "Ga", "Ga", "As", "As", "As", "As", "Ga", "Ga", "Ga", "Ga", "P", "P", "P", "P", "Ga", "Ga", "Ga", "Ga", "As", "As", "As", "As", "Ga", "Ga", "Ga", "Ga", "P", "P", "P", "P", "Ga", "Ga", "Ga", "Ga", "As", "As", "As", "As", "Ga", "Ga", "Ga", "Ga", "P", "P", "P", "P", "Ga", "Ga", "Ga", "Ga", "As", "As", "As", "As", "K", "K", "K", "K", "As", "K", "K", "K", "K", "K", "K"], "cartesian_positions_angstrom": [[-9.818, -3.922, -11.766], [-5.902, -3.923, -11.766], [-5.956, -0.004, -11.588], [-1.902, -0.004, -11.599], [-3.934, -5.776, -9.923], [-7.857, -2.079, -9.916], [-7.865, -5.652, -9.766], [-3.924, -2.212, -9.76], [-7.855, -7.862, -8.914], [-5.766, -5.765, -8.375], [-9.961, -5.768, -8.373], [-1.83, -2.094, -8.368], [-6.024, -2.093, -8.37], [-1.965, -3.932, -6.892], [-5.896, -3.931, -6.894], [-5.88, 0.003, -7.034], [-5.911, -7.862, -7.034], [-7.861, -3.931, -5.61], [-3.93, -3.931, -5.61], [-7.861, -7.862, -5.61], [0.0, 0.0, -5.61], [-7.861, -1.965, -4.171], [-3.93, -1.965, -4.171], [-7.861, -5.896, -4.171], [-3.93, -5.896, -4.171], [-1.965, -1.965, -2.731], [-5.896, -1.965, -2.731], [-9.826, -5.896, -2.731], [-5.896, -5.896, -2.731], [-1.965, -3.931, -1.39], [-5.896, -3.931, -1.39], [-5.896, 0.0, -1.39], [-5.896, -7.862, -1.39], [-7.861, -3.931, -0.048], [-3.93, -3.931, -0.048], [-7.861, -7.862, -0.048], [0.0, 0.0, -0.048], [-7.861, -1.965, 1.39], [-3.93, -1.965, 1.39], [-7.861, -5.896, 1.39], [-3.93, -5.896, 1.39], [-1.965, -1.965, 2.83], [-5.896, -1.965, 2.83], [-9.826, -5.896, 2.83], [-5.896, -5.896, 2.83], [-1.965, -3.931, 4.172], [-5.896, -3.931, 4.172], [-5.896, 0.0, 4.172], [-5.896, -7.862, 4.172], [-7.861, -3.931, 5.513], [-3.93, -3.931, 5.513], [-7.861, -7.862, 5.513], [0.0, 0.0, 5.513], [-7.842, -1.966, 6.949], [-3.947, -1.962, 6.952], [-7.88, -5.896, 6.959], [-3.913, -5.894, 6.956], [-1.962, -2.048, 8.352], [-5.895, -5.812, 8.362], [-5.896, -1.883, 8.425], [-9.83, -5.966, 8.437], [-1.948, -0.006, 9.538], [-5.897, -3.815, 9.734], [-9.838, -4.024, 9.742], [-5.907, 0.001, 9.922], [-3.728, -0.0, 11.034], [-7.866, -3.919, 11.081], [-0.211, -0.001, 11.1], [-3.945, -3.919, 11.101], [-7.195, -5.887, 12.478], [-4.65, -5.867, 12.548], [-3.267, -1.962, 12.538], [-8.555, -1.982, 12.577], [-5.786, -0.016, 13.963], [-10.05, -4.409, 14.421], [-6.464, -3.984, 15.033], [-6.111, -7.837, 15.089], [-8.446, -6.1, 16.697], [-9.64, -3.822, 18.677], [-6.102, -6.047, 18.941], [-5.75, -0.521, 18.558], [-8.821, -6.139, 22.828], [-0.91, -0.956, 22.616], [-4.838, -3.323, 22.588]]}}, {"contact_face": "(310)", "contact_strains_percent": [4.1, -1.3], "area_angstrom2": 46.3, "formula": "As15Ga27K6P15", "electron_barrier_eV": null, "hole_barrier_eV": null, "interface_energy_J_per_m2": null, "k_mesh": [6, 4, 1], "largest_force_eV_per_angstrom": 0.082, "relaxation_settled": true, "thickest_mixed_layer_angstrom": 0.0, "contact_atoms": 6, "contact_atoms_over_3.6_angstrom_from_the_semiconductors": 0, "structure_from_the_learned_potential": {"lattice_angstrom": [[3.93, 3.931, 0.0], [-7.861, 3.931, 0.0], [-0.058, -0.093, 33.212]], "species": ["K", "K", "P", "P", "P", "Ga", "Ga", "Ga", "As", "As", "As", "Ga", "Ga", "Ga", "P", "P", "P", "Ga", "Ga", "Ga", "As", "As", "As", "Ga", "Ga", "Ga", "P", "P", "P", "Ga", "Ga", "Ga", "As", "As", "As", "Ga", "Ga", "Ga", "P", "P", "P", "Ga", "Ga", "Ga", "As", "As", "As", "Ga", "Ga", "Ga", "P", "P", "P", "Ga", "Ga", "Ga", "As", "As", "As", "K", "K", "K", "K"], "cartesian_positions_angstrom": [[-4.249, 5.784, -14.373], [0.009, 1.96, -13.964], [1.964, 3.933, -12.674], [-1.96, 4.728, -12.496], [-5.9, 3.128, -12.495], [0.101, 4.065, -11.219], [-4.033, 7.726, -11.218], [-3.932, 3.925, -11.153], [0.001, 1.965, -9.869], [-4.012, 5.863, -9.684], [-3.847, 1.992, -9.68], [-1.965, 5.893, -8.323], [1.886, 1.964, -8.295], [-1.884, 1.961, -8.295], [-5.915, 3.923, -6.958], [1.964, 3.927, -6.949], [-1.947, 3.931, -6.958], [-3.93, 3.931, -5.61], [0.0, 0.0, -5.61], [0.0, 3.931, -5.61], [-3.93, 5.896, -4.171], [0.0, 1.965, -4.171], [0.0, 5.896, -4.171], [-5.896, 5.896, -2.731], [-1.965, 1.965, -2.731], [-1.965, 5.896, -2.731], [-5.896, 3.931, -1.39], [1.965, 3.931, -1.39], [-1.965, 3.931, -1.39], [-3.93, 3.931, -0.048], [0.0, 0.0, -0.048], [0.0, 3.931, -0.048], [-3.93, 5.896, 1.39], [0.0, 1.965, 1.39], [0.0, 5.896, 1.39], [-5.896, 5.896, 2.83], [-1.965, 1.965, 2.83], [-1.965, 5.896, 2.83], [-5.896, 3.931, 4.172], [1.965, 3.931, 4.172], [-1.965, 3.931, 4.172], [-3.93, 3.931, 5.513], [0.0, 0.0, 5.513], [0.0, 3.931, 5.513], [-3.933, 5.911, 6.948], [-0.001, 1.965, 6.942], [0.001, 5.88, 6.95], [1.96, 2.031, 8.383], [-1.963, 1.904, 8.385], [-1.966, 5.897, 8.389], [-1.997, 3.867, 9.681], [-5.871, 3.996, 9.678], [1.963, 3.931, 9.832], [-3.936, 3.93, 11.06], [-0.112, 3.857, 11.112], [-7.752, 4.009, 11.11], [-3.251, 5.895, 12.529], [-0.687, 5.902, 12.53], [-0.003, 1.964, 12.651], [1.965, 3.927, 14.018], [-5.834, 4.198, 14.514], [-2.04, 3.662, 14.49], [0.257, 5.907, 18.831]]}, "structure_relaxed_in_r2scan": {"lattice_angstrom": [[3.93, 3.931, 0.0], [-7.861, 3.931, 0.0], [-0.035, -0.084, 33.208]], "species": ["K", "K", "P", "P", "P", "Ga", "Ga", "Ga", "As", "As", "As", "Ga", "Ga", "Ga", "P", "P", "P", "Ga", "Ga", "Ga", "As", "As", "As", "Ga", "Ga", "Ga", "P", "P", "P", "Ga", "Ga", "Ga", "As", "As", "As", "Ga", "Ga", "Ga", "P", "P", "P", "Ga", "Ga", "Ga", "As", "As", "As", "Ga", "Ga", "Ga", "P", "P", "P", "Ga", "Ga", "Ga", "As", "As", "As", "K", "K", "K", "K"], "cartesian_positions_angstrom": [[-4.24, 5.788, -14.341], [0.006, 1.958, -13.947], [1.965, 3.929, -12.65], [-1.959, 4.722, -12.49], [-5.901, 3.135, -12.489], [0.094, 4.064, -11.208], [-4.025, 7.723, -11.207], [-3.931, 3.929, -11.139], [0.0, 1.963, -9.864], [-4.013, 5.863, -9.67], [-3.848, 1.994, -9.671], [-1.965, 5.894, -8.314], [1.882, 1.966, -8.287], [-1.882, 1.961, -8.288], [-5.914, 3.925, -6.957], [1.965, 3.93, -6.948], [-1.947, 3.934, -6.957], [-3.93, 3.931, -5.61], [0.0, 0.0, -5.61], [0.0, 3.931, -5.61], [-3.93, 5.896, -4.171], [0.0, 1.965, -4.171], [0.0, 5.896, -4.171], [-5.896, 5.896, -2.731], [-1.965, 1.965, -2.731], [-1.965, 5.896, -2.731], [-5.896, 3.931, -1.39], [1.965, 3.931, -1.39], [-1.965, 3.931, -1.39], [-3.93, 3.931, -0.048], [0.0, 0.0, -0.048], [0.0, 3.931, -0.048], [-3.93, 5.896, 1.39], [0.0, 1.965, 1.39], [0.0, 5.896, 1.39], [-5.896, 5.896, 2.83], [-1.965, 1.965, 2.83], [-1.965, 5.896, 2.83], [-5.896, 3.931, 4.172], [1.965, 3.931, 4.172], [-1.965, 3.931, 4.172], [-3.93, 3.931, 5.513], [0.0, 0.0, 5.513], [0.0, 3.931, 5.513], [-3.929, 5.91, 6.954], [-0.001, 1.965, 6.946], [-0.002, 5.882, 6.954], [1.961, 2.028, 8.386], [-1.963, 1.903, 8.387], [-1.966, 5.896, 8.401], [-1.992, 3.866, 9.688], [-5.87, 3.995, 9.686], [1.964, 3.931, 9.827], [-3.933, 3.93, 11.052], [-0.102, 3.857, 11.103], [-7.76, 4.005, 11.1], [-3.268, 5.896, 12.517], [-0.67, 5.897, 12.519], [0.001, 1.963, 12.63], [1.967, 3.925, 13.984], [-5.824, 4.208, 14.439], [-2.058, 3.639, 14.409], [0.281, 5.918, 18.872]]}}, {"contact_face": "(100)", "contact_strains_percent": [4.1, 4.1], "area_angstrom2": 61.8, "formula": "As20Ga33K12P16", "electron_barrier_eV": 0.63, "hole_barrier_eV": 1.18, "interface_energy_J_per_m2": -0.08, "rough_electron_barriers_at_the_semiconductors_upper_and_lower_faces_from_the_field_in_its_middle_eV": [0.51, 0.75], "depth_of_the_deepest_atom_whose_bonding_differs_from_the_bulks_angstrom": 5.5, "k_mesh": [4, 4, 1], "largest_force_eV_per_angstrom": 0.045, "relaxation_settled": true, "thickest_mixed_layer_angstrom": 0.0, "contact_atoms": 12, "contact_atoms_over_3.6_angstrom_from_the_semiconductors": 4, "structure_from_the_learned_potential": {"lattice_angstrom": [[7.861, 0.0, 0.0], [0.0, 7.861, 0.0], [-3.958, -0.033, 36.75]], "species": ["K", "K", "K", "K", "As", "As", "As", "As", "Ga", "Ga", "Ga", "Ga", "Ga", "P", "P", "P", "P", "Ga", "Ga", "Ga", "Ga", "As", "As", "As", "As", "Ga", "Ga", "Ga", "Ga", "P", "P", "P", "P", "Ga", "Ga", "Ga", "Ga", "As", "As", "As", "As", "Ga", "Ga", "Ga", "Ga", "P", "P", "P", "P", "Ga", "Ga", "Ga", "Ga", "As", "As", "As", "As", "Ga", "Ga", "Ga", "Ga", "P", "P", "P", "P", "Ga", "Ga", "Ga", "Ga", "As", "As", "As", "As", "K", "K", "K", "K", "K", "K", "K", "K"], "cartesian_positions_angstrom": [[5.952, 3.931, -11.683], [1.914, 3.932, -11.652], [1.968, -0.002, -11.61], [5.9, -0.002, -11.645], [-0.004, 5.906, -9.944], [-0.003, 1.953, -9.949], [3.935, 5.689, -9.804], [3.935, 2.171, -9.803], [3.942, -0.001, -8.839], [6.039, 5.763, -8.376], [6.04, 2.092, -8.379], [1.823, 2.095, -8.384], [1.823, 5.77, -8.38], [5.848, -0.003, -7.072], [5.916, 3.926, -6.916], [2.014, 7.864, -7.077], [1.945, 3.93, -6.92], [0.0, 0.0, -5.61], [7.861, 3.931, -5.61], [3.93, 7.862, -5.61], [3.93, 3.931, -5.61], [0.0, 1.965, -4.171], [0.0, 5.896, -4.171], [3.93, 1.965, -4.171], [3.93, 5.896, -4.171], [5.896, 1.965, -2.731], [5.896, 5.896, -2.731], [1.965, 1.965, -2.731], [1.965, 5.896, -2.731], [5.896, 0.0, -1.39], [5.896, 3.931, -1.39], [1.965, 7.862, -1.39], [1.965, 3.931, -1.39], [0.0, 0.0, -0.048], [7.861, 3.931, -0.048], [3.93, 7.862, -0.048], [3.93, 3.931, -0.048], [0.0, 1.965, 1.39], [0.0, 5.896, 1.39], [3.93, 1.965, 1.39], [3.93, 5.896, 1.39], [5.896, 1.965, 2.83], [5.896, 5.896, 2.83], [1.965, 1.965, 2.83], [1.965, 5.896, 2.83], [5.896, 0.0, 4.172], [5.896, 3.931, 4.172], [1.965, 7.862, 4.172], [1.965, 3.931, 4.172], [0.0, 0.0, 5.513], [7.861, 3.931, 5.513], [3.93, 7.862, 5.513], [3.93, 3.931, 5.513], [0.06, 1.964, 6.961], [0.06, 5.895, 6.961], [3.868, 1.965, 6.96], [3.868, 5.895, 6.961], [5.894, 5.898, 8.238], [5.894, 1.968, 8.238], [1.963, 5.897, 8.516], [1.964, 1.963, 8.517], [5.893, 3.933, 9.524], [5.894, 0.002, 9.524], [1.96, 3.93, 9.971], [1.962, 7.86, 9.974], [4.147, 3.933, 11.062], [7.638, 3.932, 11.064], [7.638, 7.864, 11.064], [4.149, 0.002, 11.062], [4.621, 1.968, 12.557], [4.62, 5.898, 12.56], [7.171, 5.898, 12.562], [7.172, 1.967, 12.566], [1.962, 0.012, 13.792], [1.962, 3.944, 13.794], [5.886, -0.001, 15.046], [5.884, 3.931, 15.044], [8.272, 5.886, 18.4], [3.504, 1.981, 18.412], [7.541, 1.951, 20.979], [4.233, 5.912, 20.987]]}, "structure_relaxed_in_r2scan": {"lattice_angstrom": [[7.861, 0.0, 0.0], [0.0, 7.861, 0.0], [-3.951, -0.055, 36.283]], "species": ["K", "K", "K", "K", "As", "As", "As", "As", "Ga", "Ga", "Ga", "Ga", "Ga", "P", "P", "P", "P", "Ga", "Ga", "Ga", "Ga", "As", "As", "As", "As", "Ga", "Ga", "Ga", "Ga", "P", "P", "P", "P", "Ga", "Ga", "Ga", "Ga", "As", "As", "As", "As", "Ga", "Ga", "Ga", "Ga", "P", "P", "P", "P", "Ga", "Ga", "Ga", "Ga", "As", "As", "As", "As", "Ga", "Ga", "Ga", "Ga", "P", "P", "P", "P", "Ga", "Ga", "Ga", "Ga", "As", "As", "As", "As", "K", "K", "K", "K", "K", "K", "K", "K"], "cartesian_positions_angstrom": [[5.972, 3.93, -11.752], [1.891, 3.929, -11.692], [1.918, 0.002, -11.601], [5.948, 0.002, -11.67], [-0.004, 5.872, -9.943], [-0.004, 1.992, -9.941], [3.936, 5.681, -9.801], [3.936, 2.182, -9.8], [3.947, 0.0, -8.855], [6.053, 5.767, -8.396], [6.054, 2.094, -8.394], [1.808, 2.089, -8.397], [1.81, 5.772, -8.398], [5.861, -0.0, -7.046], [5.912, 3.931, -6.913], [1.998, 7.861, -7.047], [1.95, 3.931, -6.917], [0.0, 0.0, -5.61], [7.861, 3.931, -5.61], [3.93, 7.862, -5.61], [3.93, 3.931, -5.61], [0.0, 1.965, -4.171], [0.0, 5.896, -4.171], [3.93, 1.965, -4.171], [3.93, 5.896, -4.171], [5.896, 1.965, -2.731], [5.896, 5.896, -2.731], [1.965, 1.965, -2.731], [1.965, 5.896, -2.731], [5.896, 0.0, -1.39], [5.896, 3.931, -1.39], [1.965, 7.862, -1.39], [1.965, 3.931, -1.39], [0.0, 0.0, -0.048], [7.861, 3.931, -0.048], [3.93, 7.862, -0.048], [3.93, 3.931, -0.048], [0.0, 1.965, 1.39], [0.0, 5.896, 1.39], [3.93, 1.965, 1.39], [3.93, 5.896, 1.39], [5.896, 1.965, 2.83], [5.896, 5.896, 2.83], [1.965, 1.965, 2.83], [1.965, 5.896, 2.83], [5.896, 0.0, 4.172], [5.896, 3.931, 4.172], [1.965, 7.862, 4.172], [1.965, 3.931, 4.172], [0.0, 0.0, 5.513], [7.861, 3.931, 5.513], [3.93, 7.862, 5.513], [3.93, 3.931, 5.513], [0.057, 1.966, 6.964], [0.056, 5.897, 6.964], [3.873, 1.966, 6.964], [3.872, 5.897, 6.964], [5.894, 5.898, 8.285], [5.896, 1.968, 8.285], [1.965, 5.899, 8.539], [1.964, 1.968, 8.538], [5.895, 3.933, 9.577], [5.895, 0.003, 9.576], [1.964, 3.934, 9.954], [1.964, 7.865, 9.954], [4.127, 3.933, 11.115], [7.662, 3.936, 11.116], [7.662, 7.864, 11.115], [4.127, 0.005, 11.114], [4.593, 1.969, 12.6], [4.58, 5.901, 12.592], [7.195, 5.9, 12.601], [7.208, 1.969, 12.592], [1.964, 0.008, 13.886], [1.964, 3.938, 13.885], [5.895, 0.005, 15.146], [5.893, 3.936, 15.14], [8.455, 5.866, 18.398], [3.339, 1.993, 18.403], [7.375, 1.923, 20.458], [4.429, 5.933, 20.425]]}}], "notes_on_the_results": {"why_null": "In cell 2 the contact is so thin that every atom of it touches the semiconductor, so perhaps no metal is left, though that needn't change its barrier.", "notes": ["in cells 1, 2 and 3 the two interfaces together are rich in the semiconductor's anions, as the search could choose among a face's endings and add atoms; a real contact with fewer to draw on could have another barrier", "in 1 of its 3 cells the two crystals have mixed, so the interface isn't abrupt: the barrier there is that of the mixed layer found, and not of the contact's own crystal and face, and the interface energy includes the heat of that reaction, as far as this thin cell and short search let it go", "the search could add or remove atoms at the chemical potentials given, as if from a reservoir, and the interface energy includes what that gained; had the two crystals been their only source, with pure elements left over or the alloy's proportions shifted, the same cells would give 0.05 J/m², or less if those elements reacted in turn", "in cell 2 the thin contact has sheared, changed its structure or lost its order, as most atoms in its middle have left its crystal's sites, and the interface energy includes what that gained", "in cell 2 every atom of the thin contact touches the semiconductor, so the barrier there is no metal's", "along (001) this ordered alloy is a stack of pure planes, and the search tried only three of each face's four endings, so which parent compound's layer meets the contact, and a surplus of up to a plane, may come from that limit or from only a slight preference"]}, "run_times": ["structure search with the learned potential PET-MAD, 3 runs (63 to 84 atoms): 267 to 391 s each on 16 vCPUs (AMD EPYC).", "r²SCAN relaxation in our DFT code, 3 runs (63 to 84 atoms): 76 to 99 s each on 16 vCPUs (AMD EPYC, Intel Xeon).", "r²SCAN single point in our DFT code (84 atoms): 287 s on 16 vCPUs (AMD EPYC).", "r²SCAN single point in our DFT code, 2 runs (63 to 81 atoms): 61 to 156 s each on 16 vCPUs (AMD EPYC, Intel Xeon)."]}